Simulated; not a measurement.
{"formula": "Sr2ZnAsP", "space_group": "Cmc2_1", "property": "large polarons", "method": {"name": "r²SCAN+rVV10, by Fröhlich's model and Feynman's solution of it, from the band masses, the Born charges and the vibrations at Γ, with the response to a field in r²SCAN", "program": "dft", "known_error": "In our tests on six simple semiconductors and halides, the electrons' coupling lay within 20% of the value that follows from measurements in five (listed by Devreese, arXiv:cond-mat/0004497) and was half of it in CuCl (whose measured phonon we took from memory), and holes, edges of d or f bands and compounds of Pb, Bi or Po weren't tested."}, "notes": ["Spin–orbit coupling is left out. Where an edge is made of the levels of As, other than s levels, it can change that carrier's mass severalfold, and the other values change with the mass.", "Masses are in electron masses, at the polar phonons' energy from each band edge, and α is the Fröhlich coupling. The model leaves out short-range forces, which can trap a carrier whatever its α.", "Here k is in the reciprocal vectors of the cell that is given."], "caution": "Some of these results are doubtful; see the notes after them.", "values": {"electron_frohlich_coupling": 0.597, "electron_polaron_binding_meV": 15, "electron_polaron_mass_m_e": 0.21, "hole_frohlich_coupling": 0.929, "hole_polaron_binding_meV": 24, "hole_polaron_mass_m_e": 0.41, "mean_longitudinal_polar_phonon_meV": 26}, "structure": {"cell": {"a": 4.272, "b": 16.475, "c": 7.34}, "sites": [["Sr", "4a", 0, 0.0316, 0], ["Sr", "4a", 0, 0.2026, 0.3164], ["Zn", "4a", 0, 0.4063, 0.1376], ["As", "4a", 0, 0.1667, 0.7267], ["P", "4a", 0, 0.4394, 0.7967]], "relaxed_in": "r²SCAN+rVV10", "starting_structure": "a calculated one from the Open Quantum Materials Database"}, "ground_state": {"method": "r²SCAN+rVV10", "program": "dft", "energy_above_hull_meV_per_atom": 9, "magnetic_order": "none"}, "notes_on_the_results": {"notes": ["ε∞ is 8.61 and ε₀ is 17.4, and 1/ε∞ − 1/ε₀, as a mean over directions, is 0.0583. The longitudinal polar modes that screen most lie between 9 and 34 meV. One mean stands for them only roughly.", "Electrons, at Γ: the conductivity mass is 0.19, and α uses ⟨√m⟩² = 0.19. Summed over the polar modes, α is 0.60, and with a mean phonon of 26 meV the length √(ħ/2mω) is 28.2 Å. The polaron is bound by 15.4 meV, and its mass is 0.21. Another valley at the zone-boundary point k = (0, 1, 0), 0.10 eV further from the gap, is left out.", "Holes, at Γ: the conductivity mass is 0.33, and α uses ⟨√m⟩² = 0.42. Summed over the polar modes, α is 0.93, and with a mean phonon of 25 meV the length √(ħ/2mω) is 19.0 Å. The polaron is bound by 23.6 meV, and its mass is 0.41. With the band's anisotropy, the coupling is taken to add to the polaron's mass as α = 1.17 would in a round band. By direction and band, the masses run from about 0.14 to 1.0 or more, so one mass stands for them only roughly.", "With so narrow a calculated gap, ε∞ and a light band's mass can be far off, and the polarons' values with them.", "The remaining notes are on the crystal's structure and ground state.", "Another structure of this formula, one from OQMD in space group Cmc2_1 too but with its atoms arranged differently, lies 9 meV per atom below the crystal.", "At its size, the gap in r²SCAN+rVV10 is typically 20 to 40% too narrow, by our tests, and can be under half the real one."]}, "run_times": {"this_property": ["r²SCAN+rVV10 finite-difference Γ-point phonons with their ground state (10 atoms, 120 k-points): 90 s on 16 vCPUs (AMD EPYC).", "r²SCAN DFPT permittivity and Born charges with their ground state (10 atoms, 120 k-points, 540-point k-mesh for the density and further k-points of its own for the field's response): 72 s on 16 vCPUs (AMD EPYC).", "r²SCAN+rVV10 single point with band energies (10 atoms, 40 k-points, bands at 56 k-points): 6 s on 16 vCPUs (AMD EPYC).", "r²SCAN+rVV10 single point with band energies, 2 runs (10 atoms, 40 k-points, bands at 4 k-points): 18 s each on 4 vCPUs (Intel Xeon).", "Together these used 47 vCPU-minutes."]}}